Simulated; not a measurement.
{"formula": "Hf2Rh5Au", "space_group": "Pbam", "property": "optical response and colour of a metal", "method": {"name": "r²SCAN", "program": "dft", "known_error": "In our tests on 21 metals, its reflectance near 633 nm missed the measured one by 4 percentage points in the median, but by 19 to 28 in copper, TiN and AuAl₂, and in an earlier test by 38 in VN."}, "notes": ["The spectrum is that of independent particles, without local fields or spin–orbit coupling. The free electrons' damping isn't calculated, but taken as 0.1 eV. The transitions between bands are smeared by 0.1 eV, and their lifetimes, which would smooth peaks and dips, are left out.", "A reflectance is a flat surface's at normal incidence, and the colour is that of its mirror reflection in daylight. They and ε are means over polarisations. The film is free-standing and has that mean ε, and the sunlight is AM1.5G. The sphere is far smaller than the wavelength, and a value for a range is a mean over photon energy. The dip is the lowest clear local minimum from 390 to 750 nm, and its place is only rough.", "The lowest plasmon is taken as the first energy at which ε₁ rises through zero with an ε₂ under 2, or under 5 if that zero is sharp. The strongest peak of energy loss can lie far higher. Over 8 eV ε₁ often grazes zero, so the plasmon can be many eV wide, and another zero could have counted. Its energy hasn't been tested against measurement."], "values": {"unscreened_plasma_energy_of_free_electrons_eV": 4.54, "least_unscreened_plasma_energy_over_polarisations_eV": 4.14, "polarisation_of_plasmon_and_onset": "along c", "lowest_plasmon_eV": 21.96, "interband_onset_eV": null, "reflectance_percent": {"450 nm": 57, "550 nm": 47, "633 nm": 44, "650 nm": 46}, "permittivity_at_633_nm": {"ε1": 5.7, "ε2": 15}, "dip_in_reflectance": {"wavelength_nm": 610, "reflectance_percent": 44}, "interband_ε2": {"0.5 eV": 52, "0.75 eV": 48, "1 eV": 37, "1.25 eV": 31, "1.5 eV": 24, "2 eV": 15, "3 eV": 26, "5 eV": 10}, "colour_CIELAB": {"L*": 74, "a*": 0, "b*": -9, "C*": 9}, "sunlight_absorbed_by_an_opaque_piece_percent": 42, "daylight_through_a_10_nm_film_percent": 23, "width_of_hyperbolic_range_eV": 0.0, "absorption_of_a_small_sphere_in_water_um2_per_um3": {"400 to 700 nm": 9.1, "700 to 1350 nm": 5.3}, "mean_interband_ε2_from_800_to_2500_nm": 38}, "structure": {"cell": {"a": 5.56, "b": 11.125, "c": 3.982}, "sites": [["Hf", "4g", 0.2315, 0.1304, 0], ["Rh", "2b", 0, 0, 0.5], ["Rh", "4g", 0.2422, 0.3742, 0], ["Rh", "4h", 0.012, 0.7525, 0.5], ["Au", "2d", 0, 0.5, 0.5]], "relaxed_in": "r²SCAN", "starting_structure": "a guess, made by putting other elements into another crystal's structure, and relaxing or resizing it with learned potentials"}, "ground_state": {"method": "r²SCAN", "program": "dft", "energy_above_hull_meV_per_atom": 0, "magnetic_order": "none"}, "notes_on_the_results": {"notes": ["The free electrons' plasma energy is 4.54 eV (4.6 along a, 4.1 along b and 4.8 along c). The plasmon is given for light polarised along c, where the crystal conducts best. That polarisation's ε₁ first rises through zero at 1.59 eV, but with an ε₂ of 24 that is too damped to count as a plasmon. The lowest zero that is sharp, or has little loss, is the plasmon at 21.96 eV.", "Up to 8 eV, the mean ε₂ of the transitions between bands has a local peak of 29 at 2.8 eV. For light polarised along c, the ε₂ of the transitions between bands is already over 1 at 0.3 eV, the lowest energy that is looked at, so no onset is given. A clear window, in which it stays under 1 just above the plasmon, is looked for only where the plasmon lies under 5 eV.", "Between 0.5 and 5 eV, a small sphere of it in water absorbs with its most prominent peak at 1.88 eV, where its cross-section for each volume is 11 μm² per μm³ and ε is 0.51 + 16i for the polarisation that absorbs most. By 5 eV that cross-section has risen further, to 47. The sphere's plasmon needs ε₁ near −3.5 and a small ε₂.", "From 3.12 eV to 3.45 eV, ε₁ is negative for one polarisation and positive for another, and that is the widest of several such stretches. But to count as hyperbolic it has to be larger in size than ε₂ in both, and no such range is 0.05 eV wide. Within that stretch it comes nearest at 3.33 eV, where ε is −1.8 + 24i along a, 0.92 + 25i along b and 1.8 + 22i along c."]}, "run_times": {"this_property": ["r²SCAN single point with independent-particle optics (16 atoms, 240 k-points, 120-point k-mesh for the optics, 305 bands, k·p interpolation between the k-points): 4.6 min on 4 vCPUs (AMD EPYC)."]}}